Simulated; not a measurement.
{"property": "hyperfine couplings of a paramagnetic defect, as ESR and ENDOR would see them", "host": "monoclinic ZrO₂", "formula": "ZrO2", "defect": "Sc on a site of Zr next to an interstitial H", "symbol": "Sc_Zr–H_i", "charge": 1, "spin_S": "1/2", "method": "Every coupling is calculated by DFT, and not measured, in the plane-wave PAW program VASP 6.6.1 (a patched build), with the tensors as in Szász, Hornos, Marsman and Gali (Phys. Rev. B 88, 075202). Each is under its method's name: the screened hybrid HSE06; DD-PBE0, an unscreened hybrid with a share of 1/ε∞ = 0.206 of exact exchange (with ε∞ from r²SCAN in our DFT code); the meta-GGA r²SCAN; or the GGA PBEsol. With less exact exchange a trapped carrier tends to spread further. The cell has 144 sites, on r²SCAN's lattice from our DFT code, with the Γ point alone, a cutoff of 400 eV and the PAW files H, O, Sc_sv and Zr_sv_GW. The starting structure and the spin came from an earlier search over sites, shapes and spins, in r²SCAN and HSE06 in our DFT code. HSE06 relaxed it at that spin, aiming at forces under 0.05 eV/Å. Each method was then made self-consistent at that one structure and spin, from HSE06's orbitals. The contact term includes VASP's perturbative term for the core's polarisation at O and Sc, which VASP finds with a GGA's potential in every method. It leaves out the frozen core's polarisation at Zr. The calculation is scalar-relativistic, with no spin–orbit coupling, and so has no g shift and no orbital term. It has no vibrations either. Nuclear spins, moments and abundances are from EasySpin's table, after Stone (IAEA INDC(NDS)-0658 and 0650).", "lab_check": "For nuclei other than transition-metal guests' own, the method passed its check against 73 measured couplings of 45 centres: HSE06's median error in a coupling's size was 7%, with 65 within 30%. DD-PBE0's was 7%, r²SCAN's 10% and PBEsol's 19%. HSE06's median error in 16 measured quadrupole couplings' sizes was 8%, and 58 of 71 centres had the point group of their source's model. Signs weren't checked, and many of the measured values were read from abstracts or from others' tables. Another 8 measured centres have no finished calculation.", "known_error": "In tests in HSE06 on a few centres, the largest coupling of the atom with the most spin changed by up to 7% in a cell twice as large (5 centres, in SiC, AlN, Si₃N₄ and HfO₂), by up to 3% with a higher cutoff and finer grids (9 centres), and by under 1% when relaxed further (10). In the first two of those tests, weaker couplings changed by up to 11% and 6%. All of those were at the Γ point. For five more centres in smaller cells of InGaZnO₄, In₂O₃ and ZnO, three of them at a mean-value point, the higher cutoff and finer grids changed none by over 4%. In narrower gaps the spin reaches further, and the errors are larger: for Se⁺ in Si, in PBEsol, 512 sites on a mesh changed the nearest Si's coupling by about 20%, and a weaker one by over a factor of two. Each PAW file was tested on a few small radicals or free ions, against all-electron X2C in PySCF in the same functional, with the coupling's operator by our own code. Each isotope below has VASP's error in a for the worst test with s-like spin, and for the worst with pure p or d spin, whose a comes from polarisation alone, where there was such a test. Those errors are percentages of the all-electron HSE06 value, and a positive one lies on the side away from zero. With p or d spin, much of r²SCAN's and PBEsol's difference from HSE06 in a is this error in the core's treatment, so b and the atoms' spins compare the functionals more fairly. The field gradients weren't tested in that way. Quadrupole couplings of B, Zn, Ga, Ge and In may be somewhat off. Searching 61 defects again, with three times the random moves, found a lower state at 7 of their 183 stable charges (4%).", "definitions": "Couplings are for H = S·A·I, with the state's whole spin S, and include the sign of the isotope's magnetic moment. The isotropic part a is the contact term. The axial part b is half of the dipolar principal value of largest size, so an axial tensor has a + 2b along its axis and a − b across it. At g = 2, 28.0 MHz splits a line by 1 mT. Vzz is the electric field gradient's principal value of largest size, and η is |Vxx − Vyy|/|Vzz|. In the methods other than HSE06, b and Vzz are from the principal values whose axes lie nearest to HSE06's. An atom's spin is the net spin, in electrons, of all the space that is nearer to it than to any other atom, so a vacancy's is shared among its neighbours. The parts by angular momentum are those within its PAW sphere, which misses much of a diffuse orbital and can take in some of a neighbour's. Places are in Å from the defect's middle. They and the axes are in the Cartesian frame of the primitive cell below. A small v is a vacancy.", "notes": ["The search met a lower state, at this charge or another, in which the host had rearranged further or another defect had formed. That state wasn't taken as a start.", "A small a of Zr is rough, and wasn't used in finding the point group. The couplings were calculated with VASP's fine grid doubled. "], "structure_in_HSE06": {"in_words": "One Sc lies on a 7-fold site of Zr, with 7 O at 2.11 to 2.27 Å and 1 H at 2.28 Å. One H lies between the sites, with 1 O at 0.98 Å. Those two atoms are 2.28 Å apart.", "atoms_as_element_x_y_z_spin": ["Sc -1.13 0.08 0.14 -0.01", "H 1.13 -0.08 -0.14 0.00", "O 0.86 -0.89 0.35 0.00", "O 0.27 1.53 -0.49 0.07", "O -1.65 -1.41 -1.26 0.00", "O -2.52 1.25 1.21 0.00", "O -2.11 1.15 -1.47 0.00", "O -2.05 -1.46 1.39 0.01", "O -0.12 0.77 2.05 0.82", "O 2.63 1.18 1.15 0.01", "Zr 1.68 -0.38 2.42 -0.01", "O 3.07 1.12 -1.48 0.00", "Zr 2.04 -2.62 -0.31 0.00", "O 1.24 -1.88 -2.17 0.00", "O 3.10 -1.52 1.38 0.00", "Zr 1.95 2.70 -0.25 0.00", "O 3.55 -1.41 -1.25 0.00"]}, "spin_on_all_atoms_by_element": {"HSE06": {"H": 0.0, "O": 1.04, "Sc": -0.01, "Zr": -0.03}, "DD-PBE0": {"H": 0.0, "O": 1.04, "Sc": -0.01, "Zr": -0.03}, "r²SCAN": {"H": 0.0, "O": 1.05, "Sc": -0.01, "Zr": -0.04}, "PBEsol": {"H": 0.0, "O": 1.05, "Sc": -0.01, "Zr": -0.04}}, "isotopes": {"⁴⁵Sc": {"I": "7/2", "γ/2π_MHz/T": 10.359, "Q_barn": -0.22, "natural_abundance_percent": 100.0, "tests_on_radicals": {"with pure d spin": {"all_electron_a_in_HSE06_MHz": -230, "VASP's_error_percent": {"HSE06": 3, "r²SCAN": -24, "PBEsol": 4}}, "with s-like spin": {"all_electron_a_in_HSE06_MHz": 1569, "VASP's_error_percent": {"HSE06": -4, "r²SCAN": 1, "PBEsol": -4}}, "VASP's_error_in_b_in_HSE06_percent": 13}}, "¹H": {"I": "1/2", "γ/2π_MHz/T": 42.577, "natural_abundance_percent": 99.9885, "tests_on_radicals": {"with s-like spin": {"all_electron_a_in_HSE06_MHz": 1440, "VASP's_error_percent": {"HSE06": 0, "r²SCAN": 1, "PBEsol": 0}}}}, "¹⁷O": {"I": "5/2", "γ/2π_MHz/T": -5.774, "Q_barn": -0.0256, "natural_abundance_percent": 0.038, "tests_on_radicals": {"with s-like spin": {"all_electron_a_in_HSE06_MHz": -275, "VASP's_error_percent": {"HSE06": 3, "r²SCAN": 15, "PBEsol": 6}}, "with pure p spin": {"all_electron_a_in_HSE06_MHz": -58.8, "VASP's_error_percent": {"HSE06": 5, "r²SCAN": 69, "PBEsol": 19}}, "VASP's_error_in_b_in_HSE06_percent": 2}}, "⁹¹Zr": {"I": "5/2", "γ/2π_MHz/T": -3.975, "Q_barn": -0.176, "natural_abundance_percent": 11.22, "tests_on_radicals": {"with pure d spin": {"all_electron_a_in_HSE06_MHz": 241, "VASP's_error_percent": {"HSE06": 16, "r²SCAN": 58}}, "with s-like spin": {"all_electron_a_in_HSE06_MHz": -255, "VASP's_error_percent": {"HSE06": -12, "r²SCAN": -9, "PBEsol": -10}}, "VASP's_error_in_b_in_HSE06_percent": 0}}}, "about_the_shells": "No symmetry was imposed on the runs. The approximate point group has those of the crystal's operations that keep the nearby atoms within 0.07 Å (0.2 Å in a flexible network, if its bonds match), and the main spins and their couplings within 15%, in HSE06 or on a mesh if one was run. Spins and tensors are averaged over it, since the supercell and its k-point often have less symmetry than the defect. Where they split like nuclei by more than that, the group found is too low. A shell is the nuclei of one element that lie about as far from the defect's middle and whose principal values match within about 5% of the largest, by symmetry or by chance. Its values are their mean, and its place, neighbours and axis are those of one of them. Only the defect's own atoms, those with the most spin and the most strongly coupled are given, and none that lies nearly as close to the defect's image in the next cell. The values are for one frozen structure, whose spin can be gathered on fewer atoms than ESR finds. A real centre that hops or tunnels between like distortions shows their average, and one on another of the host's sites may differ.", "approximate_point_group": "C1", "shells": [{"nucleus": "⁴⁵Sc", "count": 1, "role": "the defect's own", "place_Å": "-1.13 0.08 0.14", "from_the_nearest_atom_with_the_most_spin_Å": 2.27, "neighbours": "7 O at 2.11 to 2.27 Å and 1 H at 2.28 Å", "spin_on_each_atom": {"HSE06": -0.01, "DD-PBE0": -0.01, "r²SCAN": -0.011, "PBEsol": -0.008}, "spin_in_its_sphere_in_HSE06": {"s": -0.001, "p": -0.002, "d": -0.01}, "isotropic_a_MHz": {"HSE06": -10.3, "DD-PBE0": -9.95, "r²SCAN": -11.8, "PBEsol": -7.25}, "core's_part_of_a_in_HSE06_MHz": 1.41, "axial_b_MHz": {"HSE06": -0.3, "DD-PBE0": -0.29, "r²SCAN": -0.2, "PBEsol": -0.02}, "principal_values_in_HSE06_MHz": [-10.9, -10.2, -9.75], "quadrupole_coupling_eQVzz/h_MHz": {"HSE06": 9.8, "DD-PBE0": 9.7, "r²SCAN": 9.58, "PBEsol": 9.25}, "η_in_HSE06": 0.63}, {"nucleus": "¹H", "count": 1, "role": "the defect's own", "place_Å": "1.13 -0.08 -0.14", "from_the_nearest_atom_with_the_most_spin_Å": 2.66, "neighbours": "1 O at 0.98 Å and 1 Sc at 2.28 Å", "spin_on_each_atom": {"HSE06": -0.001, "DD-PBE0": -0.001, "r²SCAN": -0.001, "PBEsol": -0.001}, "isotropic_a_MHz": {"HSE06": 0.3, "DD-PBE0": 0.27, "r²SCAN": 0.22, "PBEsol": 0.22}, "axial_b_MHz": {"HSE06": 3.12, "DD-PBE0": 2.99, "r²SCAN": 2.62, "PBEsol": 1.88}, "principal_values_in_HSE06_MHz": [6.55, -3.86, -1.79], "axis_of_b_in_HSE06": "-0.47 0.43 0.77"}, {"nucleus": "¹⁷O", "count": 1, "role": "the one with the most spin in HSE06", "place_Å": "-0.12 0.77 2.05", "neighbours": "2 Zr at 2.18 to 2.21 Å and 1 Sc at 2.27 Å", "spin_on_each_atom": {"HSE06": 0.824, "DD-PBE0": 0.794, "r²SCAN": 0.7, "PBEsol": 0.52}, "spin_in_its_sphere_in_HSE06": {"s": 0.012, "p": 0.656}, "isotropic_a_MHz": {"HSE06": -44.4, "DD-PBE0": -40.4, "r²SCAN": -82.1, "PBEsol": -19.0}, "core's_part_of_a_in_HSE06_MHz": 103, "axial_b_MHz": {"HSE06": -121, "DD-PBE0": -118, "r²SCAN": -105, "PBEsol": -75.5}, "principal_values_in_HSE06_MHz": [-287, 77.1, 76.9], "axis_of_b_in_HSE06": "0.46 0.63 -0.62", "quadrupole_coupling_eQVzz/h_MHz": {"HSE06": -14.5, "DD-PBE0": -13.9, "r²SCAN": -12.1, "PBEsol": -8.32}, "η_in_HSE06": 0.19}, {"nucleus": "¹⁷O", "count": 1, "place_Å": "0.27 1.53 -0.49", "from_the_nearest_atom_with_the_most_spin_Å": 2.68, "neighbours": "1 H at 1.85 Å, 2 Zr at 2.07 to 2.20 Å and 1 Sc at 2.11 Å", "spin_on_each_atom": {"HSE06": 0.074, "DD-PBE0": 0.084, "r²SCAN": 0.104, "PBEsol": 0.115}, "spin_in_its_sphere_in_HSE06": {"s": 0.002, "p": 0.067}, "isotropic_a_MHz": {"HSE06": -15.1, "DD-PBE0": -14.7, "r²SCAN": -20.1, "PBEsol": -10.7}, "core's_part_of_a_in_HSE06_MHz": 10.7, "axial_b_MHz": {"HSE06": -12.6, "DD-PBE0": -14.0, "r²SCAN": -16.8, "PBEsol": -17.5}, "principal_values_in_HSE06_MHz": [-40.3, -2.75, -2.24], "axis_of_b_in_HSE06": "-0.22 0.04 0.97", "quadrupole_coupling_eQVzz/h_MHz": {"HSE06": -1.21, "DD-PBE0": -1.33, "r²SCAN": -1.55, "PBEsol": -1.56}, "η_in_HSE06": 0.25}, {"nucleus": "¹⁷O", "count": 1, "place_Å": "0.34 -1.77 3.04", "from_the_nearest_atom_with_the_most_spin_Å": 2.77, "neighbours": "3 Zr at 2.02 to 2.24 Å", "spin_on_each_atom": {"HSE06": 0.047, "DD-PBE0": 0.052, "r²SCAN": 0.064, "PBEsol": 0.072}, "spin_in_its_sphere_in_HSE06": {"s": 0.001, "p": 0.043}, "isotropic_a_MHz": {"HSE06": -8.4, "DD-PBE0": -8.06, "r²SCAN": -11.4, "PBEsol": -5.75}, "core's_part_of_a_in_HSE06_MHz": 6.99, "axial_b_MHz": {"HSE06": -8.32, "DD-PBE0": -9.04, "r²SCAN": -10.7, "PBEsol": -11.2}, "principal_values_in_HSE06_MHz": [-25.0, -0.29, 0.11], "axis_of_b_in_HSE06": "-0.45 0.89 -0.08", "quadrupole_coupling_eQVzz/h_MHz": {"HSE06": -0.88, "DD-PBE0": -0.91, "r²SCAN": -0.98, "PBEsol": -0.99}, "η_in_HSE06": 0.14}, {"nucleus": "¹⁷O", "count": 1, "place_Å": "-0.59 1.54 4.63", "from_the_nearest_atom_with_the_most_spin_Å": 2.74, "neighbours": "3 Zr at 2.06 to 2.15 Å", "spin_on_each_atom": {"HSE06": 0.036, "DD-PBE0": 0.042, "r²SCAN": 0.058, "PBEsol": 0.073}, "spin_in_its_sphere_in_HSE06": {"s": 0.001, "p": 0.034}, "isotropic_a_MHz": {"HSE06": -5.04, "DD-PBE0": -4.98, "r²SCAN": -8.68, "PBEsol": -4.17}, "core's_part_of_a_in_HSE06_MHz": 5.5, "axial_b_MHz": {"HSE06": -6.6, "DD-PBE0": -7.43, "r²SCAN": -9.75, "PBEsol": -11.4}, "principal_values_in_HSE06_MHz": [-18.2, 1.73, 1.38], "axis_of_b_in_HSE06": "-0.29 0.62 0.73", "quadrupole_coupling_eQVzz/h_MHz": {"HSE06": 0.69, "DD-PBE0": 0.75, "r²SCAN": 0.93, "PBEsol": 1.02}, "η_in_HSE06": 0.89}, {"nucleus": "¹⁷O", "count": 1, "place_Å": "0.33 3.34 3.08", "from_the_nearest_atom_with_the_most_spin_Å": 2.8, "neighbours": "3 Zr at 2.06 to 2.17 Å", "spin_on_each_atom": {"HSE06": 0.025, "DD-PBE0": 0.028, "r²SCAN": 0.038, "PBEsol": 0.05}, "spin_in_its_sphere_in_HSE06": {"s": 0.001, "p": 0.023}, "isotropic_a_MHz": {"HSE06": -3.81, "DD-PBE0": -3.72, "r²SCAN": -5.94, "PBEsol": -3.22}, "core's_part_of_a_in_HSE06_MHz": 3.73, "axial_b_MHz": {"HSE06": -4.54, "DD-PBE0": -5.02, "r²SCAN": -6.45, "PBEsol": -7.86}, "principal_values_in_HSE06_MHz": [-12.9, 0.84, 0.62], "axis_of_b_in_HSE06": "-0.23 0.79 0.56", "quadrupole_coupling_eQVzz/h_MHz": {"HSE06": 0.61, "DD-PBE0": 0.63, "r²SCAN": 0.72, "PBEsol": 0.77}, "η_in_HSE06": 0.51}, {"nucleus": "⁹¹Zr", "count": 1, "place_Å": "1.68 -0.38 2.42", "from_the_nearest_atom_with_the_most_spin_Å": 2.18, "neighbours": "7 O at 2.02 to 2.29 Å", "spin_on_each_atom": {"HSE06": -0.014, "DD-PBE0": -0.014, "r²SCAN": -0.015, "PBEsol": -0.011}, "spin_in_its_sphere_in_HSE06": {"s": -0.003, "p": -0.001, "d": -0.011}, "isotropic_a_MHz": {"HSE06": 11.5, "DD-PBE0": 10.5, "r²SCAN": 10.3, "PBEsol": 7.38}, "axial_b_MHz": {"HSE06": 0.54, "DD-PBE0": 0.48, "r²SCAN": 0.43, "PBEsol": 0.28}, "principal_values_in_HSE06_MHz": [12.5, 11.4, 10.5], "axis_of_b_in_HSE06": "0.73 -0.68 0.03", "quadrupole_coupling_eQVzz/h_MHz": {"HSE06": 22.7, "DD-PBE0": 22.4, "r²SCAN": 21.7, "PBEsol": 20.7}, "η_in_HSE06": 0.19}], "agreement_between_methods": {"about": "Each is against HSE06. The overlap is 1 − Σ|s − s′|/Σ(|s| + |s′|) over all atoms, and is 1 where their spins are the same. The counts and the mean are over the shells above that have a principal value of 5 MHz or more in HSE06, and the mean is of the changes' sizes, in the principal value whose axis lies nearest to that of HSE06's largest. DD-PBE0 has nearly HSE06's share of exact exchange in this host, so their agreement is little test.", "DD-PBE0": {"overlap_of_the_atoms'_spins": 0.97, "shells_with_the_same_sign_of_a": "8 of 8", "same_strongest_shell": true, "mean_change_in_the_largest_principal_value_percent": 6}, "r²SCAN": {"overlap_of_the_atoms'_spins": 0.88, "shells_with_the_same_sign_of_a": "8 of 8", "same_strongest_shell": true, "mean_change_in_the_largest_principal_value_percent": 26}, "PBEsol": {"overlap_of_the_atoms'_spins": 0.71, "shells_with_the_same_sign_of_a": "8 of 8", "same_strongest_shell": true, "mean_change_in_the_largest_principal_value_percent": 34}}, "host_crystal": {"space_group": "P2_1/c", "primitive_cell_Å": ["5.1534 0.0000 -0.0098", "0.0000 5.2249 0.0000", "-0.8617 0.0000 5.2606"], "supercell_matrix": [[-1, -2, -1], [1, -2, 1], [-2, 1, 1]], "nearest_image_Å": 12.5}, "run_times": ["a rough start in PBEsol or PBEsol+U, an HSE06 relaxation, and the couplings in HSE06 and then in the three other methods, in VASP (145 atoms): 9,261 s on 16 vCPUs (Intel Xeon)."]}